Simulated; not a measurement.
{"formula": "Tl2Cu2MnTe4", "space_group": "C2/m", "property": "magnetic ground state among collinear orders", "method": {"name": "r²SCAN+rVV10", "program": "dft", "known_error": "On metals of V to Ni other than oxides and halides in our tests, it told rightly whether a magnet has a net moment or is an antiferromagnet in 82 of 96, made strong magnets' net moments 14% too large on average, and gave moments to 13 of 22 that have no magnetic order. Its competing phases and elements may have used any of our builds. Put on one zero, their energies agreed within 0.13 meV per atom in nine of ten, but about one magnetic run in fifty ended in another state."}, "notes": ["The moments are spins alone, and a site's is that within a sphere whose radius is about 0.4 of its atom's shortest bond.", "A label such as Te1 counts that element's sites, in the structure's order.", "The values with spin–orbit coupling rest on a further run, with no atom moved and the spins started along c. All the others leave it out.", "The polarisation is averaged over about 0.1 eV.", "Moments that are too large can reverse the polarisation's sign, as they do in iron.", "In our tests, without rVV10, r²SCAN made most magnetic metals' net moments too large, a few by over half. A weak moment can be several times too large, and even a large one may not be real."], "caution": "Some of these results are doubtful; see the notes after them.", "structure": {"cell": {"a": 15.754, "b": 4.018, "c": 8.037, "beta": 112.16}, "sites": [["Tl", "4i", 0.1275, 0, 0.5589], ["Cu", "4i", 0.3024, 0, 0.0082], ["Mn", "2a", 0, 0, 0], ["Te", "4i", 0.1981, 0, 0.1958], ["Te", "4i", 0.4786, 0, 0.2184]], "relaxed_in": "r²SCAN+rVV10", "starting_structure": "a calculated one from the Alexandria database"}, "values": {"magnetic_order": "ferromagnetic", "kind_of_order_is_decided_in_this_method": true, "net_moment_μB_per_formula_unit": 3.76, "magnetisation_T": 0.19, "site_moments_μB": {"Mn": 4.07, "Te1": -0.04, "Te2": -0.1}, "spin_polarisation_at_fermi_level_percent": 51, "with_spin_orbit": {"sizes_of_spin_moments_μB": {"Mn": 4.09}, "net_spin_moment_μB_per_formula_unit": 3.88}, "without_it_on_the_same_k_points": {"sizes_of_spin_moments_μB": {"Mn": 4.08}, "net_spin_moment_μB_per_formula_unit": 3.8}, "list_of_orders": [{"order": "parallel spins", "energy_meV_per_magnetic_atom": 0}, {"order": "spins opposed in none of the Mn–Mn pairs at 4.02 Å, none at 8.04 Å and half at 8.13 Å", "energy_meV_per_magnetic_atom": 24}, {"order": "spins opposed in none of the Mn–Mn pairs at 4.02 Å, all at 8.04 Å and all at 8.13 Å", "energy_meV_per_magnetic_atom": 30}, {"order": "spins opposed in all of the Mn–Mn pairs at 4.02 Å, none at 8.04 Å and half at 8.13 Å", "energy_meV_per_magnetic_atom": 32}]}, "ground_state": {"method": "r²SCAN+rVV10", "program": "dft", "energy_above_hull_meV_per_atom": 10}, "notes_on_the_results": {"notes": ["By their coarse meshes of k-points, the list's energies can be several meV off.", "This is the lowest state found from seven collinear starts. The list's distances and energies, per Mn, are from rougher runs with fewer k-points, on the structure relaxed from parallel spins. With the two compared states relaxed and with the full k-points, the best other state (spins opposed in none of the pairs at 4.02 Å, all at 8.04 Å and all at 8.13 Å) lies 22 meV per Mn higher. The list leaves out further states, from +42 up."]}}